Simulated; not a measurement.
{"fragment": "H", "formula": "H", "covered_by": "CH3*, 6 in the cell, or 6.6 a nm²", "face": "CoAl(110)", "about": "Part of a network of reactions for the thermal atomic layer deposition of CoAl on itself. The slab was cut from the crystal at rev-vdW-DF2's lattice (a = 2.839 Å), and is 6.2 Å thick, with its lowest 50% of atoms held and Al and Co outermost. It's the face that NiAl and RhAl have lowest in rev-vdW-DF2, and its surface energy is 5% above that of CoAl's own lowest, (210), at the middle of the film's range of chemical potentials. In rev-vdW-DF2's tests of this slab with Cl, CO and an adatom, a finer k-mesh than the energies' moved an energy of adsorption by up to 0.02 eV (0.8%), a wider cell (where the site was the same) by 0.006 eV (0.3%), and more held layers by 0.04 eV (1.9%), where the percentages are of those energies' mean size. The clean slab has no moment in rev-vdW-DF2, but r²SCAN+rVV10 has a magnetic state that is 41 meV an atom lower, which isn't used.", "method": "Plane-wave PAW DFT in our DFT code. rev-vdW-DF2 made the structures and vibrations, from starts that learned potentials proposed, and r²SCAN+rVV10, optB88-vdW and RPBE are single points on those structures. optB88-vdW is close kin to rev-vdW-DF2, so their agreement shows little. RPBE has no dispersion, so it binds large fragments too weakly, to the slab and to each other. A star marks what is adsorbed. Energies are electronic, with no zero-point energy unless they say so. PET-MAD ran with D3 dispersion. The slab is Al32Co32, with its lowest 32 atoms held, in a cell of 0.91 nm² by 22.5 Å, with a dipole correction. Its k-mesh is 2×2 shifted for structures and 3×3 shifted for energies, which are extrapolated from a Gaussian smearing of 0.2 eV. Each energy had a search for lower electronic states. rev-vdW-DF2's also tested for a magnet, and the other methods have spin only where it found one. In a bond or a structure the slab's atoms are marked (s) and the layer's (l), and z is from the slab's highest atom under the layer alone. Atoms count as bonded within 1.22 times the sum of their covalent radii plus 0.1 Å, and hollows of different stacking aren't told apart. Wavenumbers are with the slab held still, so by the reduced mass the stretch of a bond to one of its atoms is too low, by up to about half where that atom is much the lighter. The layer is held still too, so the stretch of a heavy atom's bond to one of its light atoms can be several times too low. The layer's copies are spectators, and whatever the equation names is added to them. Every structure has that same count, which stay whole on the slab but are arranged anew, and its energy is taken against the layer alone, as its own search arranged it, which needn't be the lowest way. What is added can squeeze the spectators into the rest of a small cell, which can cost more than on a wide face at this coverage. Only a metal atom that is added, bare or in a complex, may bond to spectators, and not if one of its ligands is their like. Any other bond to one counts as another species, and so as another step. Whether such a layer would form, or last at a process's temperature, isn't tested here.", "the_layer_alone_in_rev-vdW-DF2": {"copies_by_their_bonds": {"C to 1 Al and 1 Co": 2, "C to 1 Co": 2, "C to 1 Al and 2 Co": 2}}, "known_errors": ["Against 9 binding energies of H, O and small molecules on Ru, Rh and Ir, derived from measurements, the mean absolute error was 0.33 eV (29% of the mean size) in rev-vdW-DF2, 0.49 (43%) in r²SCAN+rVV10, 0.33 (29%) in optB88-vdW and 0.29 (25%) in RPBE. In rev-vdW-DF2, all of them were too strong. RPBE's error is mostly that of NH₃ and two alkanes, which it binds too weakly or not at all. In rev-vdW-DF2, 7 differences between them of over 0.2 eV (0.61 on average) were 25% off, and 100% had the right sign. So rev-vdW-DF2 missed our pass mark (0.2 eV and 25%, with differences under 50% off and 85% right in sign). Trends between faces are barely tested. No measured case had a halogen, a precursor or a large ligand, or was on Mo or a compound.", "That check is of clean faces. Among spectators only two values were checked, water's binding among O on Ru and CO's barrier to burning among O on Rh (with 0.44 of a layer, against the measured 0.5), and the mean absolute error was 0.18 eV (20% of the mean size) in rev-vdW-DF2, 0.33 (37%) in r²SCAN+rVV10, 0.18 (21%) in optB88-vdW and 0.27 (30%) in RPBE. These are too few for a pass.", "A lower arrangement may exist. A fragment that is no step's reactant has seldom had such a start.", "Of 161 random states and tops on covered faces, a search twice as long from another seed found one lower by over 0.1 eV for 29 (18%), by 1.12 eV at most, and only a higher one for 25. It found one for 1 of the 2 that had none.", "In 14 random cases with no spin in the narrower cells, VASP's r²SCAN+rVV10 gave the saddles' heights over their two ends within 0.008 eV of this program's on average (1.0% of their mean size), and 0.04 eV at worst."], "search": "The learned potential PET-MAD relaxed 72 starts, and then 32 changes to the lowest. Some were set aside, as a spectator broke up (10 starts); a spectator rose out of contact with the slab (2 starts). Another learned potential relaxed the lowest again. DFT relaxed 5 of the proposed structures.", "reaction": "0.5 H2(g) → H*", "its_energy_eV": {"covered": {"rev-vdW-DF2": -0.53, "r²SCAN+rVV10": -0.68, "optB88-vdW": -0.48, "RPBE": -0.36, "range": "0.32 eV, 62% of their mean size (0.20 eV without RPBE)", "signs": "agree"}, "clean": {"rev-vdW-DF2": -0.74, "r²SCAN+rVV10": -0.85, "optB88-vdW": -0.68, "RPBE": -0.6}}, "rise_from_the_clean_face_eV": {"rev-vdW-DF2": 0.21, "r²SCAN+rVV10": 0.17, "optB88-vdW": 0.2, "RPBE": 0.24, "range": "0.07 eV, 34% of their mean size (0.04 eV without RPBE)", "signs": "agree"}, "in_rev-vdW-DF2": {"bonded": "H to 1 Al and 2 Co", "bonded_on_the_clean_face": "H to 2 Co", "bonds_to_the_slab_Å": {"H1–Co(s)": [1.7, 1.71], "H1–Al(s)": [1.86]}, "bader_charge_e": -0.48, "work_function_eV": {"the_layer_alone": 4.19, "with_it": 4.1}, "wavenumbers_cm-1": "804 1094 1153", "to_the_nearest_spectators_Å": ["H1–C(l) 2.53", "H1–C(l) 2.56", "H1–H(l) 3.16"], "structure_Å": "H1 0.00 0.00 0.79; Al(s) -1.34 0.97 -0.05; Co(s) -0.53 -1.42 0.01; Co(s) 1.20 0.93 0.02; C(l) -0.15 -2.28 1.88; C(l) 2.14 0.88 1.89; H(l) -2.68 0.36 2.41"}, "run_times": ["a search for a fragment's layers with the learned potential PET-MAD (116 atoms): 4,839 s on 16 vCPUs (AMD EPYC).", "anneals by molecular dynamics, and relaxations with a learned potential, and not DFT (88 atoms): 26 s on one shared H100.", "relaxations with a learned potential, and not DFT, 2 runs (88 to 89 atoms): 2 s each on one shared H100.", "rev-vdW-DF2 relaxation of a slab in our DFT code, 9 runs (88 to 89 atoms): 55 to 125 s each on 16 vCPUs (AMD EPYC, Intel Xeon).", "rev-vdW-DF2 single point on a slab in our DFT code, with a search for lower electronic states, 3 runs (88 to 89 atoms): 22 to 759 s each on 16 vCPUs (AMD EPYC).", "a search for a fragment's poses with the learned potential PET-MAD (65 atoms): 48 s on 16 vCPUs (AMD EPYC).", "a search for a fragment's poses among spectators with the learned potential PET-MAD (89 atoms): 301 s on 16 vCPUs (AMD EPYC).", "r²SCAN+rVV10 single point on a slab in our DFT code, with a search for lower electronic states, 2 runs (88 to 89 atoms): 74 to 98 s each on 16 vCPUs (AMD EPYC).", "optB88-vdW single point on a slab in our DFT code, with a search for lower electronic states, 2 runs (88 to 89 atoms): 39 to 73 s each on 16 vCPUs (AMD EPYC, Intel Xeon).", "RPBE single point on a slab in our DFT code, with a search for lower electronic states, 2 runs (88 to 89 atoms): 31 to 51 s each on 16 vCPUs (AMD EPYC, Intel Xeon).", "rev-vdW-DF2 force constants of an adsorbate by finite differences in our DFT code (89 atoms): 47 s on 16 vCPUs (AMD EPYC)."]}